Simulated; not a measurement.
{"formula": "Hg3TeS2", "space_group": "Cc", "property": "Seebeck coefficient against doping and temperature", "of": {"carriers": "electrons"}, "method": {"name": "Boltzmann equation at a constant relaxation time, on r²SCAN's bands with spin–orbit coupling and without rVV10", "program": "The DFT code and BoltzTraP2 26.3.1", "known_error": "In our tests on six undoped semimetals at 300 K, it had the wrong sign in four, and missed the measured coefficients by 9 to 177 μV/K. In later tests with the DFT code on ScAs and WSi₂, whose bands overlap by over 1 eV, it had the right signs, and missed their small coefficients by up to 7 μV/K. In our tests on 18 doped crystals with gaps under 1 eV in r²SCAN, it missed 76 measured coefficients by 24 μV/K in the median, and nine in ten by under 100."}, "notes": ["BoltzTraP2 interpolated the bands from 309 k-points that symmetry leaves distinct, and misses further points near the edges by about 1 meV.", "The undoped values hang on the gap, and the coefficient above all on the assumption that electrons and holes have the same relaxation time.", "Each mass is that of one parabolic band with as many electrons and the same conductivity or Seebeck coefficient. Those are of the electrons alone, and count the undoped crystal's own among them.", "The values without an axis are for grains of all orientations side by side. In so low a symmetry the axes are the conductivity's principal ones, which are found anew at each doping and temperature.", "While one sign of carrier conducts, the coefficient depends on how the relaxation time changes with energy, and not on its length. The second set of values has scattering in proportion to the density of states, which in doped crystals missed measurements by more, nearly always falling short, and sometimes had the wrong sign.", "Doping only moves the Fermi level in the static crystal's bands, which is crude at 10²¹ per cm³. Phonon drag and polarons are left out, and whether the crystal can be so doped or so heated isn't calculated."], "caution": "Some of these results are doubtful; see the notes after them.", "structure": {"cell": {"a": 7.459, "b": 12.968, "c": 7.46, "beta": 109.43}, "sites": [["Hg", "4a", 0, 0.0798, 0], ["Hg", "4a", 0.0254, 0.2373, 0.5075], ["Hg", "4a", 0.0299, 0.3971, 0.0336], ["Te", "4a", 0.3967, 0.0842, 0.1377], ["S", "4a", 0.3907, 0.2595, 0.6401], ["S", "4a", 0.392, 0.4174, 0.1359]], "relaxed_in": "r²SCAN+rVV10", "starting_structure": "a calculated one from the Alexandria database"}, "values": {"net_doping_per_cm3": [1e+18, 1e+19, 1e+20, 1e+21], "seebeck_coefficient_microvolt_per_K": {"300 K": [-80, -59, null, null], "600 K": [-63, -82, null, null], "900 K": [-55, -72, -63, null]}, "seebeck_coefficient_with_scattering_by_density_of_states_microvolt_per_K": {"300 K": [-96, -24, null, null], "600 K": [-73, -48, null, null], "900 K": [-61, -50, -2, null]}, "seebeck_coefficient_by_axis_microvolt_per_K": {"best conducting": {"300 K": [-58, -54, null, null], "600 K": [-41, -71, null, null], "900 K": [-34, -55, -61, null]}, "second": {"300 K": [-96, -60, null, null], "600 K": [-74, -86, null, null], "900 K": [-62, -76, -62, null]}, "third": {"300 K": [-98, -63, null, null], "600 K": [-80, -92, null, null], "900 K": [-73, -86, -65, null]}}, "conductivity_over_relaxation_time_1e18_per_ohm_m_s": {"300 K": [0.8, 2.4, null, null], "600 K": [2.1, 2.8, null, null], "900 K": [3.7, 4.1, 12, null]}, "conductivity_over_relaxation_time_by_axis_1e18_per_ohm_m_s": {"best conducting": {"300 K": [1.0, 2.7, null, null], "600 K": [2.4, 3.1, null, null], "900 K": [4.1, 4.5, 12, null]}, "second": {"300 K": [0.77, 2.4, null, null], "600 K": [2.0, 2.8, null, null], "900 K": [3.6, 4.1, 12, null]}, "third": {"300 K": [0.63, 2.1, null, null], "600 K": [1.8, 2.5, null, null], "900 K": [3.3, 3.7, 12, null]}}, "undoped_seebeck_coefficient_microvolt_per_K": {"300 K": -68, "600 K": -58, "900 K": -53}, "undoped_seebeck_coefficient_with_scattering_by_density_of_states_microvolt_per_K": {"300 K": -107, "600 K": -76, "900 K": -62}, "undoped_seebeck_coefficient_by_axis_microvolt_per_K": {"best conducting": {"300 K": -41, "600 K": -35, "900 K": -31}, "second": {"300 K": -90, "600 K": -70, "900 K": -60}, "third": {"300 K": -87, "600 K": -77, "900 K": -71}}, "undoped_conductivity_over_relaxation_time_1e18_per_ohm_m_s": {"300 K": 0.72, "600 K": 2.0, "900 K": 3.6}, "undoped_conductivity_over_relaxation_time_by_axis_1e18_per_ohm_m_s": {"best conducting": {"300 K": 0.94, "600 K": 2.4, "900 K": 4.1}, "second": {"300 K": 0.68, "600 K": 2.0, "900 K": 3.6}, "third": {"300 K": 0.55, "600 K": 1.7, "900 K": 3.2}}, "undoped_carriers_of_each_sign_per_cm3": {"300 K": 2.2e+18, "600 K": 7.5e+18, "900 K": 1.6e+19}, "fermi_level_above_the_conduction_band_bottom_eV": {"300 K": [0.05, 0.15, null, null], "600 K": [0.1, 0.15, null, null], "900 K": [0.16, 0.19, 0.49, null]}, "conductivity_mass_in_electron_masses": {"300 K": [0.1, 0.12, null, null], "600 K": [0.12, 0.13, null, null], "900 K": [0.15, 0.16, 0.23, null]}, "seebeck_mass_in_electron_masses": {"300 K": [0.097, 0.093, null, null], "600 K": [0.099, 0.1, null, null], "900 K": [0.11, 0.11, 0.15, null]}, "highest_power_factor_over_relaxation_time_1e10_W_per_m_K2_s": {"300 K": 0.93, "600 K": 2.4, "900 K": 4.8}, "doping_at_that_power_factor_per_cm3": {"300 K": 5e+18, "600 K": 3e+19, "900 K": 9e+19}, "seebeck_coefficient_at_that_power_factor_microvolt_per_K": {"300 K": -80, "600 K": -69, "900 K": -66}, "gap_of_these_bands_eV": 0.01}, "ground_state": {"method": "r²SCAN+rVV10", "program": "dft", "energy_above_hull_meV_per_atom": 43, "magnetic_order": "none"}, "notes_on_the_results": {"notes": ["The undoped crystal's own electrons and holes change the coefficient by 10 μV/K or more up to 10¹⁸ per cm³ at 300 K, up to 10¹⁹ at 600 K and up to 10¹⁹ at 900 K, and the second set's often at heavier doping and lower temperature too. Those values hang on the gap, and on giving electrons and holes the same relaxation time. r²SCAN usually makes a gap too narrow.", "The bands have next to no gap or overlap, against a gap or overlap of under 0.05 eV without spin–orbit coupling. A narrow gap or an overlap can change much with the method, and these results with it.", "Within 0.3 eV of their bottom, the conduction bands have minima at Γ (one valley).", "If the real crystal has a gap, even HSE06 may leave it too narrow or closed, since the structure was relaxed without one, which can move the bonds that set it.", "A null Seebeck coefficient at one doping is where the Fermi level would lie over 0.5 eV beyond the gap, which wasn't calculated.", "The highest power factor is sought among the dopings of 10¹⁷ to 10²¹ per cm³ that give the coefficient the carriers' own sign, and leave the Fermi level within 0.5 eV of the gap. At 300, 600 and 900 K its coefficient is under 100 μV/K in size, so the carriers' own conduction of heat would leave a poor thermoelectric.", "The remaining notes are on the crystal's structure and ground state.", "The ground state's bands, in r²SCAN+rVV10, touch or overlap only slightly, and that functional can close a real gap."]}, "run_times": {"this_property": ["r²SCAN single point, 2 runs (12 atoms): 14 s (3×3×3 k-mesh) and 5.9 min (288 k-points) on 4 vCPUs.", "r²SCAN single point with band energies (12 atoms, 135 k-points, bands at 211 k-points): 4 s on one H100 GPU.", "r²SCAN single point with band energies, 2 runs (12 atoms, 135 k-points): 24 s (bands at 16 k-points) and 31 s (bands at 15 k-points) on 4 vCPUs (AMD EPYC 9R45).", "r²SCAN+SOC single point with band energies, 4 runs (12 atoms, 180 k-points): from 68 s (bands at 39 k-points) to 2.3 min (bands at 138 k-points) on 16 vCPUs (AMD EPYC), summing to 6.7 min.", "BoltzTraP2, band interpolation and Boltzmann transport (12 atoms, 12 bands, 309 irreducible k-points): 18 s on 4 vCPUs (AMD EPYC).", "BoltzTraP2, band interpolation and search for valleys (12 atoms, 12 bands, 309 irreducible k-points): 12 s on 4 vCPUs (AMD EPYC).", "Together these used 2.3 vCPU-hours and 4 s of an H100."]}}